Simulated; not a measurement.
{"formula": "C18H13BrN2O", "space_group": "P-1", "property": "Bader charges", "method": {"name": "r²SCAN+rVV10, with Bader's analysis of the density", "program": "our DFT code", "known_error": "In our tests on over 100 crystals, our DFT code's and VASP's mean charges of an element differed by 0.01 e in the median, and by about 0.3 e at most, in perchlorates, where our DFT code's match a calculation with all the electrons."}, "notes": ["Sites are numbered by element in the order of the structure's list, and are given only where an element's atoms differ by 0.05 e or more.", "A Bader charge is not an oxidation state: in a salt it's usually smaller, and in an alloy it also counts how the atoms share the space.", "Our own script averages the atoms' charges, and gives any maximum of the density on a bond between two like atoms of a non-metal or metalloid to those atoms.", "The remaining notes are on the crystal's structure and ground state.", "In a crystal of molecules, the gap in r²SCAN+rVV10 was typically 35 to 45% narrower than by G₀W₀ in our tests."], "structure": {"cell": {"a": 6.058, "b": 7.143, "c": 16.456, "alpha": 85.58, "beta": 87.01, "gamma": 86.18}, "sites": [["C", "2i", 0.0216, 0.0498, 0.174], ["C", "2i", 0.1145, 0.8308, 0.6737], ["C", "2i", 0.0716, 0.2408, 0.2854], ["C", "2i", 0.1397, 0.1845, 0.2078], ["C", "2i", 0.1661, 1.0183, 0.7855], ["C", "2i", 0.2375, 0.9566, 0.7097], ["C", "2i", 0.2747, 0.425, 0.9308], ["C", "2i", 0.2711, 0.7321, 0.3368], ["C", "2i", 0.3016, 0.3972, 0.6246], ["C", "2i", 0.3192, 0.6105, 0.1969], ["C", "2i", 0.3248, 0.2661, 0.1627], ["C", "2i", 0.3477, 0.7634, 0.4124], ["C", "2i", 0.382, 0.4285, 0.6997], ["C", "2i", 0.3983, 0.7503, 0.9306], ["C", "2i", 0.4084, 0.57, 0.9033], ["C", "2i", 0.4085, 0.4388, 0.1568], ["C", "2i", 0.4051, 0.6369, 0.2798], ["C", "2i", 0.4373, 0.2996, 0.5698], ["H", "2i", 0.0751, 0.0021, 0.1149], ["H", "2i", 0.1667, 0.786, 0.6139], ["H", "2i", 0.1045, 0.784, 0.322], ["H", "2i", 0.1351, 0.447, 0.6092], ["H", "2i", 0.1383, 0.6105, 0.2025], ["H", "2i", 0.1273, 0.7786, 0.0076], ["H", "2i", 0.1664, 0.3401, 0.3134], ["H", "2i", 0.258, 0.1192, 0.8135], ["H", "2i", 0.2423, 0.8381, 0.456], ["H", "2i", 0.2766, 0.5058, 0.7425], ["H", "2i", 0.2707, 0.9778, -0.0151], ["H", "2i", 0.3863, 1.0075, 0.6788], ["H", "2i", 0.3554, 0.7341, 0.1557], ["O", "2i", 0.4431, 0.1511, 0.1083], ["N", "2i", 0.1676, 0.2998, 0.9529], ["N", "2i", 0.2722, 0.8354, 0.9878], ["Br", "2i", 0.3218, 0.2438, 0.4699]], "relaxed_in": "r²SCAN+rVV10", "starting_structure": "a measured one from the Crystallography Open Database"}, "values": {"mean_charges_e": {"C": 0.13, "H": 0.12, "O": -1.16, "N": -1.32, "Br": -0.1}, "charges_of_unlike_sites_e": {"C1": -0.04, "C2": -0.04, "C3": -0.05, "C4": 0.01, "C5": -0.04, "C6": -0.04, "C7": 0.89, "C8": -0.04, "C9": 0.01, "C10": 0.04, "C11": 0.37, "C12": 0.0, "C13": -0.03, "C14": 1.17, "C15": 0.16, "C16": 0.05, "C17": -0.02, "C18": -0.12, "H1": 0.04, "H2": 0.05, "H3": 0.07, "H4": 0.07, "H5": 0.04, "H6": 0.5, "H7": 0.06, "H8": 0.06, "H9": 0.07, "H10": 0.06, "H11": 0.47, "H12": 0.07, "H13": 0.05, "N1": -1.35, "N2": -1.3}, "mean_basin_volumes_Å3": {"C": 10.3, "H": 6.0, "O": 13.5, "N": 19.4, "Br": 37.2}}, "ground_state": {"method": "r²SCAN+rVV10", "program": "our DFT code", "energy_above_hull_meV_per_atom": 259, "magnetic_order": "none"}, "notes_on_the_results": {"notes": ["The remaining notes are on the crystal's structure and ground state.", "Its volume ends 6% smaller than in the measured structure from which it began. The calculation leaves out thermal and zero-point expansion."]}, "run_times": {"this_property": ["Our DFT code, r²SCAN+rVV10 single point with Bader charges (70 atoms, 60 k-points): 32 s on 16 vCPUs (AMD EPYC)."]}}